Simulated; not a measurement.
{"formula": "MgZrN2", "space_group": "R-3m", "property": "dielectric response", "method": {"name": "r²SCAN perturbation theory, at 0 K", "program": "dft", "known_error": "In our tests against measurements, in r²SCAN, electronic permittivities over 5, in transition metals' compounds, were typically 16% too high (12 crystals), and static ones over 40 were from 6 to 130% too high, the largest worst (8, mostly measured at room temperature)."}, "notes": ["In our tests on crystals that have gaps under 1.5 eV and no Pb or Bi, the electronic permittivity was up to 40% off.", "The indices and the reflectance, at normal incidence, hold well below the gap and above the vibrations, and the polarisability is by Clausius and Mossotti's relation. A single permittivity is a mean over directions, and the single index and the reflectance follow from the mean electronic permittivity. The principal indices are listed lowest first, and the birefringence is their spread.", "Tensors have x along a and y in the plane of a and b, and a Born tensor is that of the atom at its site's listed position, with a row for each direction of the field.", "The listed frequencies are harmonic, at Γ and transverse, with each degenerate set given once. Stability away from Γ wasn't calculated.", "The remaining notes are on the crystal's structure and ground state.", "The gap in r²SCAN is typically 20 to 30% too narrow, by our tests."], "caution": "Some of these results are doubtful; see the notes after them.", "values": {"static_permittivity": 49.3, "electronic_permittivity": 7.69, "ionic_permittivity": 41.6, "refractive_index": 2.77, "principal_refractive_indices": [2.489, 2.905, 2.905], "birefringence": 0.416, "reflectance_below_the_gap": 0.221, "electronic_polarisability_Å3_per_formula_unit": 7.56, "static_permittivity_tensor": [[61.8, 0, 0], [0, 61.8, 0], [0, 0, 24.1]], "electronic_permittivity_tensor": [[8.44, 0, 0], [0, 8.44, 0], [0, 0, 6.2]], "born_charges_e": [{"site": "Mg", "mean": 2.27, "tensor": [[1.91, 0, 0], [0, 1.91, 0], [0, 0, 3.0]]}, {"site": "Zr", "mean": 5.28, "tensor": [[6.32, 0, 0], [0, 6.32, 0], [0, 0, 3.21]]}, {"site": "N", "mean": -3.78, "tensor": [[-4.11, 0, 0], [0, -4.11, 0], [0, 0, -3.1]]}], "infrared_active_frequencies_cm-1": [164, 291, 328, 448], "permittivity_that_each_adds": [14.9, 20.7, 5.7, 0.26], "other_optical_frequencies_cm-1": [468, 642], "highest_polar_longitudinal_frequency_cm-1": 676}, "structure": {"cell": {"a": 3.214, "c": 15.383}, "sites": [["Mg", "3a", 0, 0, 0], ["Zr", "3b", 0, 0, 0.5], ["N", "6c", 0, 0, 0.2461]], "relaxed_in": "r²SCAN", "starting_structure": "a calculated one from the Alexandria database"}, "ground_state": {"method": "r²SCAN", "program": "dft", "energy_above_hull_meV_per_atom": 11, "magnetic_order": "none"}, "notes_on_the_results": {"notes": ["The k-mesh may be coarse for the vibrations. It wasn't refined further, since a small error in their forces would change the static permittivity by under 4%.", "Of the 41.6 that the ions add to the mean permittivity, 20.7 comes from the vibration at 291 cm⁻¹ (kinetic energy 64% N and 34% Mg), 14.9 from that at 164 cm⁻¹ (49% Mg, 34% Zr and 16% N) and 5.70 from that at 328 cm⁻¹ (57% N and 42% Mg). The polar vibrations' mean frequency, weighted by what each adds and taken over inverse squares, is 221 cm⁻¹.", "The lowest optical vibration's kinetic energy is 49% Mg, 34% Zr and 16% N, and the highest one's 100% N.", "The structure's symmetry forbids piezoelectricity.", "The remaining notes are on the crystal's structure and ground state.", "The crystal lies 11 meV per atom above another structure of this formula, one from the Materials Project in space group I4_1/amd."]}, "run_times": {"this_property": ["r²SCAN DFPT Γ-point phonons, permittivity and Born charges with their ground state (4 atoms, 338 k-points, further k-points of its own for the field's response): 26 s on 4 vCPUs (AMD EPYC)."]}}